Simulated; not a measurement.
{"film": "amorphous In–Ga–Zn oxide (In:Ga:Zn = 4:2:3)", "defect": "one added H", "series": "Added H atoms in amorphous In–Ga–Zn oxide (In:Ga:Zn = 4:2:3), from site to site", "method": "Plane-wave PAW DFT in our DFT code, at the one k-point (¼, ¼, ¼) and at the film's own fixed lattice. r²SCAN found the structures, with the middle of a smooth cutoff at 330 eV in the searches and then at 540 eV. HSE06, DD-PBE0 and HISS are single points at those structures, at 510 eV. DD-PBE0 has 1/ε∞ = 0.267 of exact exchange, by the film's calculated ε∞, and HISS is a double range-separated hybrid. An even number of electrons was relaxed without spin, and then tested for a lower magnetic state in r²SCAN, but in the hybrids only at saddles with a narrow gap. \"HSE06, relaxed\" is no single point, but has each structure converged again in HSE06. At each charge DFT relaxed starting structures about the site, and for a full shell that stayed there a learned potential proposed more. The lowest form at the site was taken, which needn't be the lowest in the cell. Where hops were searched, it then settled, step by step, into any lower minimum that it reaches with its electrons kept, either over less than 0.2 eV or, if that minimum is no hop away, by a way no higher than its lowest hop. Values are for the settled form unless they say otherwise. H was searched throughout one sphere, of radius 3.5 Å about an O, so its forms lie at different places. At +1 it's a hydroxyl. At −1 it was searched as H⁻ on metal, and separately as a hydroxyl beside two electrons that metals trap within 4.2 Å of the H, and a level takes the lower of those in each method unless it says otherwise. That second search mostly began by drawing two metals together as the O between them made way. It had no learned potential, hops or settling, so how fast its form arises is unknown, and charge 0 wasn't started from it. A hop moves an O or H by over 1.5 Å to another site, or changes what an H is bonded to. It keeps any trapped electrons at every minimum and saddle on its way, and in r²SCAN has a barrier back of at least 0.15 eV. Its barrier is r²SCAN's highest saddle over the start, with no zero-point energy or correction for images. Where it has several, those within 0.1 eV of that one were tested too, and some lower ones, as where its prefactor is large. Its rate adds the waiting time over any of them that lengthens the wait by a quarter or more in some method. An untested one may still be the slowest. A rate is along that one way, and counts no time in any minimum but the start. A hop's end may fall further. A single hop may be undone, so these aren't the activation energies of diffusion. Climbing-image nudged elastic bands (NEBs) ran towards the likeliest neighbouring minima. A saddle was sought at each hump, and any that converged was relaxed down both sides, until saddles, or NEBs with no hump, joined the two ends, or a few rounds had run. The lowest hops found are given, with each sort of end in turn. Rates are from harmonic transition-state theory with quantum modes and no thermal expansion, times Skodje and Truhlar's tunnelling factor for a parabolic barrier. A prefactor is one saddle's rate divided by exp(−barrier/kT), so it includes the zero-point energy, which the barrier leaves out. Every method's rate has r²SCAN's prefactor, in which any other mode within 15 cm⁻¹ of zero counts as 15. The modes are the whole cell's, at the lower cutoff. Structures and charges are r²SCAN's. In, Ga and Zn count as bonded to O within 2.65, 2.35 and 2.5 Å, and to H within 2.45, 2.2 and 2.25. A bond to O is broken or made if it passes that by 0.15 Å on both sides. Coordinates are in Å from the O, the vacant site, the H or the middle of two H.", "film's_making": "The film is modelled by 6 cubic, periodic and stoichiometric cells of 168 atoms, with no surface and no hydrogen of their own. A learned potential cooled each from a melt, at 10 K/ps from 1,900 to 700 K, at no pressure. 2 more of this film's cells were dropped for beginning to crystallise. r²SCAN relaxed the cells to zero pressure, though a cube keeps a shear stress of about 1 GPa, and aged them: it put a vacancy (neutral, and +2) or a proton at each O, or a hydride beside each metal atom, relaxed, undid that and relaxed again, and kept any form that was over 0.04 eV lower with no O–O or metal–metal bond. A wider search can still find lower ones. A sputtered or ALD film isn't made so, and its structure may differ.", "known_errors": "At 34 sites r²SCAN's search was repeated with twice the effort and another seed. Of their 50 lowest barriers, 37 stayed within 0.05 eV. The rest moved by a median of 24%, and three several-fold, mostly as the defect began in another form. At the full cutoff and with opposite finite differences, 12 hops' r²SCAN prefactors moved by 0.08 of a decade (root mean square; 20%), but the harmonic approximation itself wasn't tested. Converged again in cells eight times as large, in r²SCAN at the lower cutoff, 61 barriers moved by 0.10 eV (root mean square; 12% of their mean), and most where the defect rearranges the film widely. Nine more had saddles whose filled level lay over r²SCAN's conduction edge or within 0.3 eV of it, and at least four of those ionised. Even with their electrons kept at the defect, the nine fell by 25% on average (17% in HSE06 at those structures), and two by over 75%. At the same structures, 31 r²SCAN barriers differed in VASP by 0.05 eV (root mean square; 6%). Against the RPA at the same structures, 36 barriers of defects with H were on average 12% lower in r²SCAN, and 7 to 8% in HSE06 and DD-PBE0, while HISS's scattered by 12%. For 24 of bare vacancies, the root mean square difference was 5% in HSE06 and DD-PBE0, 10% in r²SCAN and 14% in HISS. ", "lab_check": "We found no measurement of single hops in a film, or of H⁻'s, so only H⁺'s long-range diffusion was tested. For H⁺ in crystalline In₂O₃, HSE06's diffusivity at 450 °C was 6 times the measured one, within our bar of 30 times, but its activation energy was 44% (0.21 eV) too high, which misses our bar of 25%. In amorphous InGaZnO₄, HSE06's diffusivity (a geometric mean of eight cells) was off from four measured ones by a factor of 12 (from the logarithms' root mean square), within the bar of 30, being about 12 times too low at 100 °C and 19 times too high at 400. Its activation energy was 54% (0.44 eV) over the slope through those four, which misses the bar of 25%, and the other methods' were 46 to 68% over. The search was widened after the first comparison, in which HSE06 had a factor of 14 and 61%. The four are from one study, by way of a later paper's figure, of films rich in H whose ratio we took to be 1:1:1, and don't lie on one line: deuterium's slope up to 200 °C is 0.89 eV, and H's from 300 °C is 1.29. In crystalline ZnO, where we set no bar as measured slopes disagree, HSE06's diffusivity at 300 °C was about 85 times two measured ones, which traps may lower. Models of films' anneals and transistors' drift that were built on like calculations have missed their tests against measurements.", "cell": {"atoms": "In32 Ga16 Zn24 O96", "side_Å": 12.83, "film's_density_g/cm³": 6.04}, "site": "cell 1, site 87, an O that was chosen at random, apart from its cell's others", "charges": [{"charge": "+1", "start": {"hydrogen_is": "a hydroxyl", "hydrogen": [{"nearest_O_Å": 1.01, "next_O_Å": 1.66, "between_those_O_Å": 2.66, "nearest_O's_metals": "Ga at 1.93 Å (4 O), In at 2.28 Å (6 O)", "Bader_charge_e": 0.62}]}, "search": "34 relaxations at neighbouring places, 68 NEBs and 88 saddles", "hops": [{"hop": "the proton moves to another O", "saddles_on_the_way": 1, "H_moves_Å": [1.82], "film's_change": {"furthest_move": "Zn by 0.62 Å", "move_over_0.5_Å": "2 Zn and 1 O", "bonds_broken": "2 Zn–O", "bonds_made": "1 In–O and 2 Zn–O"}, "saddle": {"its_unstable_mode_moves_most": "H", "hydrogen": [{"nearest_O_Å": 1.222, "next_O_Å": 1.26, "between_those_O_Å": 2.46, "nearest_O's_metals": "Zn at 2.03 Å (4 O), In at 2.12 Å (5 O), In at 2.27 Å (6 O)", "Bader_charge_e": 0.61}], "atoms_within_3.5_Å_of_the_moving_H_xyz": "H 0.00 0.00 0.00; O 0.84 0.34 -0.82; O -0.68 -0.65 0.85; In 0.49 -1.59 -1.61; In 0.19 0.50 2.50; O -1.66 1.76 -0.85; Zn 2.60 0.66 0.16; O 0.45 2.35 1.45; O 2.21 -0.18 1.83; Ga -2.40 -1.37 0.86; In 0.01 2.07 -2.03; O -1.43 -1.88 -2.36; In -1.53 2.90 0.91; O -3.32 -0.60 -0.62", "imaginary_wavenumber_cm⁻¹": 1099}, "end": {"hydrogen_is": "a hydroxyl", "hydrogen": [{"nearest_O_Å": 0.983, "next_O_Å": 1.93, "between_those_O_Å": 2.79, "nearest_O's_metals": "Zn at 2.13 Å (4 O), In at 2.20 Å (6 O), In at 2.32 Å (6 O)", "Bader_charge_e": 0.6}]}, "end_over_the_start_eV": {"r²SCAN": 0.51, "HSE06": 0.59, "DD-PBE0": 0.59, "HISS": 0.67, "HSE06, relaxed": 0.59}, "barrier_eV": {"r²SCAN": 0.93, "HSE06": 0.99, "DD-PBE0": 1.01, "HISS": 1.11, "HSE06, relaxed": 0.97}, "barrier's_range_across_methods": {"eV": 0.18, "percent_of_their_mean": 18}, "zero-point_change_eV": -0.15, "rates": {"100 °C": {"prefactor_THz": 6900.0, "log10_of_the_rate_per_second": {"r²SCAN": 3.3, "HSE06": 2.4, "DD-PBE0": 2.2, "HISS": 0.8, "HSE06, relaxed": 2.8}, "range_in_decades": 2.5, "H's_rate_over_D's": 5.3}, "250 °C": {"prefactor_THz": 1600.0, "log10_of_the_rate_per_second": {"r²SCAN": 6.3, "HSE06": 5.6, "DD-PBE0": 5.5, "HISS": 4.5, "HSE06, relaxed": 5.9}, "range_in_decades": 1.8, "H's_rate_over_D's": 3.0}, "400 °C": {"prefactor_THz": 800.0, "log10_of_the_rate_per_second": {"r²SCAN": 8.0, "HSE06": 7.5, "DD-PBE0": 7.3, "HISS": 6.6, "HSE06, relaxed": 7.7}, "range_in_decades": 1.4, "H's_rate_over_D's": 2.3}}}, {"hop": "the proton moves to another O", "saddles_on_the_way": 2, "at_the_highest": "H turns on its O", "H_moves_Å": [3.25], "film's_change": {"furthest_move": "Zn by 0.62 Å", "move_over_0.5_Å": "1 Zn and 1 O", "bonds_broken": "1 Zn–O", "bonds_made": "1 In–O and 2 Zn–O"}, "saddle": {"its_unstable_mode_moves_most": "H", "hydrogen": [{"nearest_O_Å": 0.98, "next_O_Å": 1.85, "between_those_O_Å": 2.71, "nearest_O's_metals": "Ga at 1.88 Å (4 O), In at 2.27 Å (6 O)", "Bader_charge_e": 0.56}], "atoms_within_3.5_Å_of_the_moving_H_xyz": "H 0.00 0.00 0.00; O 0.49 -0.57 -0.63; O -0.06 1.70 0.73; Ga -1.12 -1.43 -1.08; In 1.99 0.71 0.49; Zn -2.01 1.04 0.38; O -2.22 -0.93 0.28; O 2.10 -1.06 1.74; O -0.66 -1.10 2.69; O -1.76 -0.52 -2.58; O -1.92 2.24 -1.25; In 0.15 3.01 -1.19; Ga 0.78 -2.15 2.39; O 2.13 2.45 -0.66; O 0.12 1.72 -2.88", "imaginary_wavenumber_cm⁻¹": 308}, "end": {"hydrogen_is": "a hydroxyl", "hydrogen": [{"nearest_O_Å": 0.988, "next_O_Å": 1.87, "between_those_O_Å": 2.72, "nearest_O's_metals": "Ga at 1.92 Å (4 O), In at 2.30 Å (6 O), In at 2.35 Å (6 O)", "Bader_charge_e": 0.58}]}, "end_over_the_start_eV": {"r²SCAN": 0.81, "HSE06": 0.98, "DD-PBE0": 1.0, "HISS": 1.17, "HSE06, relaxed": 0.91}, "barrier_eV": {"r²SCAN": 1.1, "HSE06": 1.09, "DD-PBE0": 1.09, "HISS": 1.1, "HSE06, relaxed": 1.09}, "barrier's_range_across_methods": {"eV": 0.01, "percent_of_their_mean": 1}, "zero-point_change_eV": -0.03, "rates": {"100 °C": {"prefactor_THz": 42.0, "log10_of_the_rate_per_second": {"r²SCAN": -1.2, "HSE06": -1.1, "DD-PBE0": -1.1, "HISS": -1.2, "HSE06, relaxed": -1.1}, "range_in_decades": 0.2, "H's_rate_over_D's": 1.2}, "250 °C": {"prefactor_THz": 45.0, "log10_of_the_rate_per_second": {"r²SCAN": 3.1, "HSE06": 3.2, "DD-PBE0": 3.2, "HISS": 3.1, "HSE06, relaxed": 3.2}, "range_in_decades": 0.1, "H's_rate_over_D's": 1.2}, "400 °C": {"prefactor_THz": 49.0, "log10_of_the_rate_per_second": {"r²SCAN": 5.5, "HSE06": 5.5, "DD-PBE0": 5.5, "HISS": 5.5, "HSE06, relaxed": 5.5}, "range_in_decades": 0.1, "H's_rate_over_D's": 1.2}}, "notes": ["In HISS there is little or no barrier back, so the end wouldn't last."]}, {"hop": "the proton moves to another O", "saddles_on_the_way": 1, "H_moves_Å": [2.32], "film's_change": {"furthest_move": "O by 0.44 Å", "bonds_made": "1 In–O"}, "saddle": {"its_unstable_mode_moves_most": "H", "hydrogen": [{"nearest_O_Å": 1.183, "next_O_Å": 1.33, "between_those_O_Å": 2.48, "nearest_O's_metals": "Zn at 2.02 Å (4 O), In at 2.08 Å (5 O), In at 2.18 Å (5 O)", "Bader_charge_e": 0.6}], "atoms_within_3.5_Å_of_the_moving_H_xyz": "H 0.00 0.00 0.00; O -0.08 -0.39 -1.11; O 0.33 0.08 1.29; Ga -1.37 -0.60 1.61; In 1.99 -0.42 -1.00; O -2.27 0.26 0.15; Zn -0.45 -2.36 -0.89; O -0.39 2.53 -0.38; O -1.17 -2.35 1.04; O 1.37 -2.62 -0.23; In -1.08 0.77 -2.67; Ga -2.24 2.07 -0.23; O 2.79 1.55 -0.92; In 1.37 1.30 2.84", "imaginary_wavenumber_cm⁻¹": 1100}, "end": {"hydrogen_is": "a hydroxyl", "hydrogen": [{"nearest_O_Å": 1.01, "next_O_Å": 1.52, "between_those_O_Å": 2.52, "nearest_O's_metals": "Zn at 2.02 Å (4 O), In at 2.20 Å (6 O), In at 2.23 Å (5 O)", "Bader_charge_e": 0.61}]}, "end_over_the_start_eV": {"r²SCAN": 0.36, "HSE06": 0.44, "DD-PBE0": 0.45, "HISS": 0.54, "HSE06, relaxed": 0.44}, "barrier_eV": {"r²SCAN": 1.15, "HSE06": 1.2, "DD-PBE0": 1.21, "HISS": 1.27, "HSE06, relaxed": 1.2}, "barrier's_range_across_methods": {"eV": 0.12, "percent_of_their_mean": 10}, "zero-point_change_eV": -0.12, "rates": {"100 °C": {"prefactor_THz": 320.0, "log10_of_the_rate_per_second": {"r²SCAN": -1.1, "HSE06": -1.7, "DD-PBE0": -1.8, "HISS": -2.7, "HSE06, relaxed": -1.7}, "range_in_decades": 1.6, "H's_rate_over_D's": 5.1}, "250 °C": {"prefactor_THz": 85.0, "log10_of_the_rate_per_second": {"r²SCAN": 2.8, "HSE06": 2.4, "DD-PBE0": 2.3, "HISS": 1.7, "HSE06, relaxed": 2.3}, "range_in_decades": 1.1, "H's_rate_over_D's": 2.9}, "400 °C": {"prefactor_THz": 47.0, "log10_of_the_rate_per_second": {"r²SCAN": 5.0, "HSE06": 4.7, "DD-PBE0": 4.6, "HISS": 4.1, "HSE06, relaxed": 4.7}, "range_in_decades": 0.9, "H's_rate_over_D's": 2.2}}}], "notes": ["It also shifts to and from a neighbouring place, over less than 0.2 eV and with too low a barrier back to count as a hop."]}, {"charge": "−1", "start": {"hydrogen_is": "H on metal", "hydrogen": [{"nearest_O_Å": 2.409, "its_metals": "In at 1.75 Å (4 O), In at 2.09 Å (5 O)", "Bader_charge_e": -0.37}]}, "search": "22 relaxations at neighbouring places, 12 NEBs and 17 saddles", "ionising": "It can give electrons to the conduction band, as it becomes a hydroxyl. In r²SCAN the lowest such way found has its top 0.28 eV over the start. That is only an upper bound, and has no rate, since the band lies well over its true edge at this k-point. That way is lower than any hop that was found at this charge, so in r²SCAN it would probably ionise first.", "hops": [{"hop": "H moves among the metals", "saddles_on_the_way": 1, "H_moves_Å": [4.27], "film's_change": {"furthest_move": "O by 1.43 Å", "move_over_0.5_Å": "3 O", "bonds_broken": "2 Zn–O", "bonds_made": "2 In–O and 1 Ga–O"}, "saddle": {"its_unstable_mode_moves_most": "H", "hydrogen": [{"nearest_O_Å": 2.285, "its_metals": "In at 1.85 Å (5 O), Zn at 2.08 Å (4 O)", "Bader_charge_e": -0.4}], "atoms_within_3.5_Å_of_the_moving_H_xyz": "H 0.00 0.00 0.00; In -0.86 0.16 -1.63; Zn 1.12 -1.73 -0.21; O 0.78 1.45 1.58; O 1.10 -0.80 -1.93; Zn 1.16 2.13 -0.14; O -2.24 0.59 0.80; O -1.33 -2.12 -1.02; O 0.24 -2.25 1.49; In 0.72 -0.57 2.61; O 0.11 2.20 -1.82; In -1.31 1.98 2.11; In -1.89 -2.42 1.03; O 3.17 -1.34 0.01; O 2.80 1.73 -1.18", "imaginary_wavenumber_cm⁻¹": 94}, "end": {"hydrogen_is": "H on metal", "hydrogen": [{"nearest_O_Å": 2.291, "its_metals": "Zn at 1.62 Å (3 O), In at 1.83 Å (5 O)", "Bader_charge_e": -0.4}]}, "end_over_the_start_eV": {"r²SCAN": 0.04, "HSE06": 0.13, "DD-PBE0": 0.13, "HISS": 0.16, "HSE06, relaxed": 0.14}, "barrier_eV": {"r²SCAN": 0.62, "HSE06": 0.64, "DD-PBE0": 0.64, "HISS": 0.66, "HSE06, relaxed": 0.67}, "barrier's_range_across_methods": {"eV": 0.05, "percent_of_their_mean": 8}, "zero-point_change_eV": -0.01, "rates": {"100 °C": {"prefactor_THz": 2.3, "log10_of_the_rate_per_second": {"r²SCAN": 4.0, "HSE06": 3.7, "DD-PBE0": 3.7, "HISS": 3.5, "HSE06, relaxed": 3.2}, "range_in_decades": 0.7, "H's_rate_over_D's": 1.2}, "250 °C": {"prefactor_THz": 2.1, "log10_of_the_rate_per_second": {"r²SCAN": 6.3, "HSE06": 6.2, "DD-PBE0": 6.1, "HISS": 6.0, "HSE06, relaxed": 5.8}, "range_in_decades": 0.5, "H's_rate_over_D's": 1.1}, "400 °C": {"prefactor_THz": 1.9, "log10_of_the_rate_per_second": {"r²SCAN": 7.6, "HSE06": 7.5, "DD-PBE0": 7.5, "HISS": 7.4, "HSE06, relaxed": 7.2}, "range_in_decades": 0.4, "H's_rate_over_D's": 1.1}}}, {"hop": "H moves among the metals", "saddles_on_the_way": 1, "H_moves_Å": [4.01], "film's_change": {"furthest_move": "O by 1.38 Å", "move_over_0.5_Å": "2 O", "bonds_broken": "1 In–O and 2 Zn–O", "bonds_made": "2 In–O"}, "saddle": {"its_unstable_mode_moves_most": "H", "hydrogen": [{"nearest_O_Å": 1.984, "its_metals": "In at 1.65 Å (4 O), In at 2.14 Å (6 O)", "Bader_charge_e": -0.31}], "atoms_within_3.5_Å_of_the_moving_H_xyz": "H 0.00 0.00 0.00; In -0.72 -1.31 -0.70; O 0.28 0.77 1.81; In 1.77 1.15 0.36; O 1.67 0.04 -1.49; Ga -1.50 0.31 1.67; O -2.28 0.57 0.00; O 0.51 2.55 -0.74; O 0.35 -2.85 0.25; O -1.61 -1.54 1.94; In 0.79 1.56 -2.70; In -1.71 2.65 -0.67; O -0.35 -1.83 -2.69; In 2.12 -2.28 1.23; O 3.18 -0.35 1.09", "imaginary_wavenumber_cm⁻¹": 229}, "end": {"hydrogen_is": "H on metal", "hydrogen": [{"nearest_O_Å": 2.333, "its_metals": "In at 1.90 Å (5 O), In at 1.98 Å (5 O), Zn at 2.13 Å (4 O)", "Bader_charge_e": -0.47}]}, "end_over_the_start_eV": {"r²SCAN": 0.3, "HSE06": 0.3, "DD-PBE0": 0.29, "HISS": 0.21, "HSE06, relaxed": 0.3}, "barrier_eV": {"r²SCAN": 1.52, "HSE06": 1.43, "DD-PBE0": 1.43, "HISS": 1.34, "HSE06, relaxed": 1.45}, "barrier's_range_across_methods": {"eV": 0.18, "percent_of_their_mean": 12}, "zero-point_change_eV": 0.05, "rates": {"100 °C": {"prefactor_THz": 2.7, "log10_of_the_rate_per_second": {"r²SCAN": -8.1, "HSE06": -6.9, "DD-PBE0": -6.9, "HISS": -5.7, "HSE06, relaxed": -7.2}, "range_in_decades": 2.4, "H's_rate_over_D's": 1.1}, "250 °C": {"prefactor_THz": 4.0, "log10_of_the_rate_per_second": {"r²SCAN": -2.0, "HSE06": -1.2, "DD-PBE0": -1.2, "HISS": -0.3, "HSE06, relaxed": -1.4}, "range_in_decades": 1.7, "H's_rate_over_D's": 1.1}, "400 °C": {"prefactor_THz": 4.9, "log10_of_the_rate_per_second": {"r²SCAN": 1.3, "HSE06": 2.0, "DD-PBE0": 2.0, "HISS": 2.6, "HSE06, relaxed": 1.8}, "range_in_decades": 1.3, "H's_rate_over_D's": 1.2}}}]}], "note_on_the_runs": "A run of rough relaxations has up to four, with the time of all and the steps of the longest.", "run_times": ["rough r²SCAN relaxations of a search, in our DFT code, 16 runs (169 atoms): 141 to 455 s each on 8 vCPUs (AMD EPYC, Intel Xeon).", "rough r²SCAN bands, with their saddles and descents, in our DFT code, 80 runs (169 atoms): 82 to 2,270 s each on 8 vCPUs (AMD EPYC, Intel Xeon).", "r²SCAN saddle search and single point, in our DFT code, 6 runs (169 atoms): 216 to 301 s each on 8 vCPUs (AMD EPYC, Intel Xeon).", "single points in HSE06, DD-PBE0, HISS, with the search for lower states, in our DFT code, 10 runs (169 atoms): 37 to 51 s each on one H200.", "HSE06 saddle search and single point, in our DFT code, 5 runs (169 atoms): 27 to 34 s each on one H200.", "r²SCAN relaxation and single point, in our DFT code, 5 runs (169 atoms): 226 to 260 s each on 8 vCPUs (AMD EPYC).", "HSE06 relaxation and single point, in our DFT code, 5 runs (169 atoms): 25 to 28 s each on one H200.", "the whole cell's rough r²SCAN force constants, by finite differences, in our DFT code, 7 runs (169 atoms): 163 to 217 s each on one H200."]}